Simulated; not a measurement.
{"formula": "BaErAgSe3", "space_group": "Cmcm", "property": "electric field gradients and quadrupole couplings", "method": {"name": "r²SCAN+rVV10", "program": "our DFT code", "known_error": "In our tests on 74 crystals, 83 quadrupole couplings of various elements lay typically 10% from the measured ones, and within 25% four times in five, though small ones can be far off."}, "notes": ["The gradients are for atoms at rest. Vzz is the tensor's principal value of largest size. A coupling is the size of eQVzz/h, for the isotope's tabulated quadrupole moment Q (Stone, IAEA, INDC(NDS)-0833, 2021). A site's number counts its element's sites in the structure's order.", "Any hyperfine field from the 4f moments of Er is left out.", "The remaining notes are on the crystal's structure and ground state.", "Er is calculated as trivalent, with its 4f electrons held in the core, so their moment and levels are left out. Its PAW file is pslibrary's, regenerated with an added f projector that was set by agreement with VASP.", "r²SCAN+rVV10 puts Cu's and Ag's filled d levels too high, so such a compound's gap is typically 0.6 to 1.1 eV too narrow, and can close."], "caution": "Some of these results are doubtful; see the notes after them.", "values": {"sites": {"Ag": {"Vzz_1e21_V_per_m2": 2.21, "asymmetry": 0.98}, "Ba": {"Vzz_1e21_V_per_m2": 0.22, "asymmetry": 0.43, "Vzz_axis": "along c", "isotope": "137Ba", "quadrupole_coupling_size_MHz": 1.25, "highest_NQR_line_MHz": 0.643}, "Er": {"Vzz_1e21_V_per_m2": null}, "Se1": {"Vzz_1e21_V_per_m2": -7.61, "asymmetry": 0.17}, "Se2": {"Vzz_1e21_V_per_m2": 10.0, "asymmetry": 0.31}}}, "structure": {"cell": {"a": 4.225, "b": 14.076, "c": 10.598}, "sites": [["Ag", "4c", 0, 0.4678, 0.25], ["Ba", "4c", 0, 0.7507, 0.25], ["Er", "4a", 0, 0, 0], ["Se", "4c", 0, 0.0782, 0.25], ["Se", "8f", 0, 0.3641, 0.0473]], "relaxed_in": "r²SCAN+rVV10", "starting_structure": "a calculated one from the Open Quantum Materials Database"}, "ground_state": {"method": "r²SCAN+rVV10", "program": "our DFT code", "energy_above_hull_meV_per_atom": 0, "magnetic_order_without_4f_moments": "none"}, "notes_on_the_results": {"notes": ["In 10²¹ V/m², Vzz comes out as +5.22 (asymmetry 0.12) at Er. That isn't given as a value, since the 4f electrons are frozen as a round shell, which leaves out their own gradient.", "Where the asymmetry is near 1, Vzz's sign and axis say little."]}, "run_times": {"this_property": ["Our DFT code, r²SCAN+rVV10 single point with electric field gradients (12 atoms, 144 k-points): 36 s on 4 vCPUs (AMD EPYC)."]}}